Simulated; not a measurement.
{"material": "amorphous SiO₂/largely crystalline HfO₂ with an oxide layer of Pr, at 3.6×10¹⁴ cations/cm²", "family": "thinner and thicker dipole layers between amorphous silica and largely crystalline hafnia", "design": {"dopant": "Pr", "codopant": null, "share": 50, "cations": 4}, "added_cations_1e14_per_cm2": {"Pr": 3.63}, "method": "Learned potentials made this structure. NEP89 quenched the two films, and PET-MAD relaxed them, and then, with every mass set to 25 u, melted the middle of the stack at 5000 K, held it at 3200 K for 4.5 ps, cooled it to 1400 K in 9 ps and then to 100 K, and relaxed it. r²SCAN in our DFT code at 500 eV (PAW, Γ point, dipole correction) then relaxed it for up to 12 steps, towards 0.12 eV/Å. Atoms tagged 0 stayed where the potentials put them, and those tagged 2 moved as one body. The undoped stacks' and crystalline oxides' values were calculated beforehand in our DFT code, with the same PAW files. A threshold shift is the vacuum step of a blank, which is the same stack with a layer of HfO₂, less this stack's. The learned potential is poor for open 4f shells, so it melted La in place of Pr, and only the DFT relaxation tells the two apart. There Pr is trivalent, with its 4f electrons held in the core, so their levels are left out of the gap. The blank's layer has as many cations as this one. What HSE06 adds to the blank is taken from a blank with eight. No cell was tested for whether bonds still join the silica to the hafnia.", "check_against_measurements": "At this dose the method failed its check. With La, Al and Y, mean shifts from the blank were 0.165 V off, where predicting no shift gives 0.166, though the three came out in the measured order. From the stack with no layer, which wasn't the check's zero, they were 0.05 V off. The measured values were interpolated or scaled from other doses, and the other elements and quantities are unchecked at this one. No measured shift was compared for Pr.", "limits": "There is no silicon channel, gate metal or fixed charge, and the layer was put at the interface by hand. The potentials have no explicit long-range electrostatics. PET-MAD's energies favour large dipoles more than r²SCAN's do, so it probably exaggerates differences between layers. The slab's free faces can set its gap. The melt's height is fixed by an assumed volume for each oxide, which the added thickness mostly repeats.", "note": "This is one small glass. Its step scatters from glass to glass by 0.6 to 1.2 V, depending on the layer, so only the mean of many is a prediction. A state's shares are as our DFT code divides it among the atoms, and another division would give other shares.", "caution": "Some of these results are doubtful; see the notes after them.", "zero_of_the_shifts": "The blank only adds HfO₂ to HfO₂, which should shift nothing, yet its vacuum step lies 0.21 ± 0.05 V from that of the stack with no layer, for an unknown cause. So the zero of these shifts is unsure by about that much, and those from the blank were mostly more negative than the measured ones.", "threshold_shift_of_all_cells_V": {"mean": -0.309, "standard_error": 0.072, "cells": 127, "mean_from_the_stack_with_no_layer": -0.095}, "r2SCAN": {"vacuum_step_hafnia_less_silica_eV": -1.219, "slab_gap_eV": 4.064, "highest_filled_state_shares": {"O": 0.94, "Si": 0.01, "Hf": 0.03, "Pr": 0.02}, "lowest_empty_state_shares": {"O": 0.39, "Si": 0.0, "Hf": 0.6, "Pr": 0.0}, "threshold_shift_V": 0.3, "largest_force_left_eV_per_angstrom": 0.048, "dopants": {"Pr": {"effective_coordination_number": 5.12, "oxygen_bond_angstrom": 2.412, "share_of_its_oxygens_on_Si": 0.44, "share_of_its_oxygens_on_Hf": 0.72}}, "Si_O_Si_bridges": 43, "oxygens_on_one_Si": 10, "O_O_bonds": 0}, "structure_from_the_learned_potentials": {"cell_angstrom": [10.5, 10.5, 28.0], "elements": "O Si O Si O O O O O O Si O Si O O O O Si O Si O O O Si O O Si O O O O Si Si Si O O Si O Si O O O O O O O Si Si Si O Si O Si Si O Si O O O O Si O Si Si O O O O O O Si O O Hf O O Hf Hf Hf Hf O Hf O O Hf O Hf Hf Hf Hf O Hf O O O Hf O O Hf Hf O O O O O O O O O O O Hf Hf O O O O O Hf O Hf Hf O Hf Hf O O O Hf O O O O O O O Hf O O O O O O O O O Pr Pr O O Pr O Pr O", "tags": "0111001110100100101001000110011000001110001100011101000001111011111110112112122221121222211112211221122221221212112122212112111222211211111212111111111111", "positions_angstrom": [[3.092, 1.121, 7.633], [0.574, 9.466, 10.61], [5.502, 5.938, 9.579], [5.911, 9.223, 10.929], [2.183, 6.984, 5.842], [3.866, 6.94, 7.882], [2.522, 1.409, 10.042], [10.45, 7.974, 10.275], [3.485, 4.9, 13.08], [9.058, 6.115, 8.551], [3.127, 0.32, 11.178], [5.565, 9.463, 7.475], [1.804, 0.98, 8.598], [0.427, 5.377, 10.059], [3.583, 2.873, 5.819], [0.832, 9.074, 6.48], [10.128, 2.857, 9.998], [8.568, 6.41, 7.041], [1.277, 9.974, 9.244], [7.041, 9.083, 8.036], [3.903, 4.361, 8.116], [8.496, 6.754, 17.17], [1.005, 6.893, 8.153], [4.42, 4.039, 6.602], [9.868, 6.897, 6.151], [5.595, 7.732, 11.544], [8.349, 0.452, 11.601], [9.535, 0.22, 5.472], [8.294, 2.97, 8.102], [1.636, 3.857, 11.666], [4.493, 9.994, 10.666], [8.001, 0.454, 6.005], [0.483, 0.132, 6.207], [3.167, 1.306, 6.028], [6.786, 10.088, 5.267], [8.024, 4.979, 6.418], [2.448, 5.315, 11.888], [7.736, 4.476, 13.559], [8.029, 4.664, 11.965], [7.524, 7.674, 7.282], [7.779, 2.079, 5.826], [0.487, 0.898, 7.654], [6.838, 8.92, 9.608], [9.598, 6.053, 14.738], [7.997, 10.326, 7.534], [5.934, 3.531, 6.808], [3.774, 6.914, 6.238], [8.504, 2.686, 9.688], [0.238, 4.054, 10.898], [1.878, 9.752, 11.624], [7.532, 3.424, 6.75], [5.699, 4.959, 12.002], [3.947, 5.738, 8.989], [5.308, 9.598, 5.878], [4.627, 8.132, 5.526], [0.841, 7.464, 6.63], [4.285, 0.281, 5.46], [8.075, 1.211, 10.165], [6.992, 10.023, 11.856], [9.783, 10.192, 11.321], [5.036, 4.702, 13.474], [4.343, 5.45, 5.774], [10.413, 6.674, 9.309], [6.088, 6.26, 11.048], [7.691, 3.68, 10.692], [1.532, 6.405, 12.591], [7.708, 6.162, 11.349], [3.096, 5.701, 10.391], [8.36, 1.398, 12.915], [1.712, 0.873, 5.395], [0.799, 9.134, 18.048], [9.669, 4.388, 12.083], [3.717, 3.151, 20.726], [4.726, 8.662, 15.816], [2.768, 1.367, 19.056], [8.918, 8.397, 22.681], [10.268, 0.804, 16.326], [10.214, 3.146, 22.309], [2.303, 8.399, 21.208], [4.966, 3.147, 22.31], [6.438, 10.147, 20.919], [8.601, 10.078, 18.586], [3.528, 1.048, 12.539], [8.967, 6.646, 20.723], [1.45, 4.086, 17.344], [8.917, 1.399, 22.681], [10.214, 6.646, 22.309], [10.216, 10.146, 22.31], [7.551, 1.397, 21.205], [7.697, 6.12, 15.175], [2.202, 8.643, 18.852], [4.302, 2.72, 18.766], [5.065, 5.549, 18.252], [8.966, 10.145, 20.723], [3.668, 8.4, 22.684], [8.024, 3.3, 17.919], [6.402, 7.48, 16.2], [3.668, 4.903, 22.685], [2.302, 4.9, 21.209], [3.204, 6.602, 18.335], [3.22, 8.491, 14.576], [0.859, 4.897, 22.731], [3.668, 1.4, 22.683], [8.918, 4.898, 22.682], [1.189, 6.649, 20.92], [1.117, 6.335, 17.716], [8.968, 3.147, 20.722], [6.111, 8.396, 22.729], [5.179, 3.381, 14.454], [6.44, 3.146, 20.92], [5.97, 3.117, 17.589], [4.966, 10.146, 22.31], [5.022, 4.595, 16.338], [7.409, 8.476, 19.104], [6.11, 1.396, 22.732], [5.299, 1.002, 18.809], [1.189, 3.147, 20.922], [1.189, 10.149, 20.921], [7.552, 4.897, 21.205], [8.001, 1.493, 18.954], [2.301, 1.398, 21.209], [6.61, 6.896, 18.136], [3.501, 6.229, 16.404], [7.551, 8.397, 21.206], [3.928, 10.18, 18.604], [9.936, 4.293, 17.994], [7.178, 4.686, 16.351], [3.717, 10.148, 20.725], [4.965, 6.646, 22.309], [6.438, 6.646, 20.918], [3.718, 6.65, 20.725], [7.707, 5.144, 19.047], [1.32, 4.564, 15.436], [0.86, 8.397, 22.733], [8.725, 2.402, 16.139], [10.072, 8.299, 18.706], [9.7, 6.24, 18.598], [2.568, 4.774, 19.084], [3.489, 3.407, 17.023], [0.86, 1.396, 22.733], [8.49, 10.306, 16.642], [6.11, 4.896, 22.731], [0.478, 1.147, 14.524], [3.678, 10.224, 16.652], [0.869, 2.278, 16.978], [5.549, 5.831, 14.538], [6.846, 1.433, 14.7], [2.631, 0.279, 14.431], [5.666, 10.097, 14.885], [4.735, 8.203, 18.11], [10.096, 3.574, 14.366], [0.114, 0.116, 18.361], [1.451, 6.852, 14.872], [0.915, 9.291, 16.429]]}, "structure_after_r2SCAN": {"cell_angstrom": [10.5, 10.5, 28.0], "elements": "O Si O Si O O O O O O Si O Si O O O O Si O Si O O O Si O O Si O O O O Si Si Si O O Si O Si O O O O O O O Si Si Si O Si O Si Si O Si O O O O Si O Si Si O O O O O O Si O O Hf O O Hf Hf Hf Hf O Hf O O Hf O Hf Hf Hf Hf O Hf O O O Hf O O Hf Hf O O O O O O O O O O O Hf Hf O O O O O Hf O Hf Hf O Hf Hf O O O Hf O O O O O O O Hf O O O O O O O O O Pr Pr O O Pr O Pr O", "tags": "0111001110100100101001000110011000001110001100011101000001111011111110112112122221121222211112211221122221221212112122212112111222211211111212111111111111", "positions_angstrom": [[3.092, 1.121, 7.633], [0.612, 9.425, 10.6], [5.519, 5.967, 9.495], [5.935, 9.188, 10.919], [2.183, 6.984, 5.842], [3.866, 6.94, 7.882], [2.534, 1.404, 10.02], [10.514, 7.912, 10.306], [3.506, 4.687, 12.932], [9.058, 6.115, 8.551], [3.182, 0.323, 11.126], [5.565, 9.463, 7.475], [1.804, 0.98, 8.598], [0.455, 5.277, 9.931], [3.583, 2.873, 5.819], [0.832, 9.074, 6.48], [10.143, 2.744, 9.933], [8.568, 6.41, 7.041], [1.282, 9.959, 9.228], [7.041, 9.083, 8.036], [3.903, 4.361, 8.116], [8.433, 6.701, 16.894], [1.005, 6.893, 8.153], [4.42, 4.039, 6.602], [9.868, 6.897, 6.151], [5.631, 7.69, 11.52], [8.378, 0.398, 11.557], [9.535, 0.22, 5.472], [8.294, 2.97, 8.102], [1.642, 3.736, 11.545], [4.53, 9.965, 10.618], [8.001, 0.454, 6.005], [0.483, 0.132, 6.207], [3.167, 1.306, 6.028], [6.786, 10.088, 5.267], [8.024, 4.979, 6.418], [2.447, 5.185, 11.815], [7.714, 4.395, 13.404], [8.037, 4.61, 11.834], [7.524, 7.674, 7.282], [7.779, 2.079, 5.826], [0.487, 0.898, 7.654], [6.868, 8.9, 9.604], [9.535, 5.996, 14.497], [7.997, 10.326, 7.534], [5.934, 3.531, 6.808], [3.774, 6.914, 6.238], [8.517, 2.592, 9.647], [0.256, 3.971, 10.788], [1.925, 9.755, 11.597], [7.532, 3.424, 6.75], [5.713, 4.879, 11.81], [3.947, 5.738, 8.989], [5.308, 9.598, 5.878], [4.627, 8.132, 5.526], [0.841, 7.464, 6.63], [4.285, 0.281, 5.46], [8.092, 1.112, 10.104], [7.022, 9.978, 11.858], [9.81, 10.131, 11.313], [5.066, 4.54, 13.264], [4.343, 5.45, 5.774], [10.427, 6.635, 9.306], [6.116, 6.236, 10.961], [7.682, 3.587, 10.615], [1.52, 6.27, 12.48], [7.734, 6.116, 11.234], [3.105, 5.661, 10.361], [8.373, 1.401, 12.823], [1.712, 0.873, 5.395], [0.681, 9.029, 17.72], [9.674, 4.342, 11.942], [3.61, 3.066, 20.384], [4.577, 8.468, 15.525], [2.677, 1.286, 18.712], [8.81, 8.313, 22.338], [10.143, 0.698, 15.99], [10.107, 3.062, 21.966], [2.196, 8.314, 20.866], [4.859, 3.062, 21.968], [6.331, 10.062, 20.576], [8.48, 9.988, 18.247], [3.593, 1.06, 12.468], [8.86, 6.561, 20.38], [1.37, 3.959, 17.031], [8.81, 1.315, 22.338], [10.107, 6.561, 21.966], [10.108, 10.061, 21.967], [7.444, 1.312, 20.863], [7.657, 6.06, 14.948], [2.083, 8.559, 18.523], [4.227, 2.617, 18.441], [4.963, 5.438, 17.978], [8.859, 10.061, 20.381], [3.561, 8.315, 22.342], [7.959, 3.218, 17.626], [6.302, 7.374, 15.954], [3.561, 4.819, 22.342], [2.195, 4.815, 20.867], [3.107, 6.516, 18.04], [3.076, 8.346, 14.276], [0.752, 4.812, 22.388], [3.561, 1.315, 22.341], [8.811, 4.814, 22.339], [1.082, 6.564, 20.577], [1.034, 6.248, 17.378], [8.861, 3.062, 20.38], [6.004, 8.311, 22.386], [5.256, 3.227, 14.235], [6.332, 3.062, 20.578], [5.906, 3.015, 17.301], [4.858, 10.061, 21.967], [4.973, 4.509, 16.076], [7.3, 8.401, 18.777], [6.003, 1.312, 22.389], [5.206, 0.883, 18.436], [1.082, 3.062, 20.579], [1.082, 10.064, 20.578], [7.445, 4.812, 20.863], [7.892, 1.392, 18.635], [2.194, 1.313, 20.867], [6.516, 6.787, 17.862], [3.454, 6.197, 16.112], [7.444, 8.313, 20.863], [3.826, 10.075, 18.27], [9.865, 4.201, 17.69], [7.125, 4.642, 16.152], [3.61, 10.063, 20.383], [4.858, 6.561, 21.966], [6.331, 6.562, 20.576], [3.611, 6.565, 20.382], [7.63, 5.058, 18.74], [1.256, 4.461, 15.155], [0.753, 8.312, 22.39], [8.633, 2.313, 15.853], [9.969, 8.213, 18.412], [9.631, 6.152, 18.295], [2.457, 4.68, 18.763], [3.424, 3.321, 16.714], [0.753, 1.311, 22.39], [8.322, 10.244, 16.299], [6.003, 4.811, 22.388], [0.368, 0.999, 14.21], [3.526, 10.071, 16.332], [0.766, 2.172, 16.597], [5.517, 5.708, 14.307], [6.755, 1.239, 14.52], [2.516, 0.093, 14.192], [5.522, 9.883, 14.604], [4.626, 8.097, 17.857], [9.997, 3.427, 14.15], [-0.002, 0.018, 18.0], [1.305, 6.765, 14.722], [0.775, 9.131, 16.094]]}, "notes_on_the_results": {"known_limit": "Where our DFT code holds a lanthanide's 4f shell in the core, it uses pslibrary's PAW files with an added f projector. That projector was set by agreement with VASP, so a repeat in VASP isn't wholly independent. "}, "run_times": ["melt and quench of 2 cells with the learned potential PET-MAD, 64 runs (154 atoms): 2,975 to 7,373 s each on 4 vCPUs (AMD EPYC, Intel Xeon).", "r²SCAN relaxation in our DFT code, 128 runs (154 atoms): 126 to 710 s each on 16 vCPUs (AMD EPYC, Intel Xeon).", "HSE06 single point in our DFT code, 4 runs (154 atoms): 412 to 942 s each on 16 vCPUs (AMD EPYC, Intel Xeon)."]}